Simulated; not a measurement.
{"formula": "Nd2Rh3Ge5", "space_group": "Ibam", "property": "plasma frequency and Fermi velocity", "method": {"name": "r²SCAN", "program": "Our DFT code and BoltzTraP2 26.3.1", "known_error": "In our tests on 28 metals, its plasma frequencies missed the measured ones by 13% in the median and were mostly too high, most of all in the magnets Fe and FeSn, at 1.7 and 2.6 times the measured."}, "notes": ["These are the figures of the magnetic order that is given, and can change much with that order.", "The remaining notes are on the crystal's structure and ground state.", "Nd is calculated as trivalent, with its 4f electrons held in the core, so their moment and levels are left out. Its PAW file is pslibrary's, regenerated with an added f projector that was set by agreement with VASP."], "caution": "Some of these results are doubtful; see the notes after them.", "structure": {"cell": {"a": 10.092, "b": 12.023, "c": 6.048}, "sites": [["Nd", "8j", 0.2311, 0.3673, 0], ["Rh", "4a", 0, 0, 0.25], ["Rh", "8j", 0.1069, 0.6404, 0], ["Ge", "4b", 0.5, 0, 0.25], ["Ge", "8g", 0, 0.2235, 0.25], ["Ge", "8j", 0.1589, 0.1, 0]], "relaxed_in": "r²SCAN", "starting_structure": "a measured one from the Crystallography Open Database"}, "values": {"plasma_frequency_eV": null, "rms_fermi_velocity_1e5_m_per_s": null, "resistivity_times_mean_free_path_1e-16_ohm_m2": null}, "ground_state": {"method": "r²SCAN", "program": "our DFT code", "energy_above_hull_meV_per_atom": 0, "magnetic_order_without_4f_moments": "antiferromagnetic", "kind_of_order_is_decided_in_this_method": false}, "notes_on_the_results": {"notes": ["The sums over the Fermi surface are at 300 K, without spin–orbit coupling. The plasma frequency is Drude's, unscreened. All electrons are taken to have one mean free path λ, which isn't calculated. Correlations that make electrons heavier are left out. The figures below failed a check, so they are only a guide, and aren't given as values.", "The plasma frequency is 2.37 eV along c, 2.24 along b and 1.91 along a, with a root mean square of 2.18. The root-mean-square velocity is 2.89 × 10⁵ m/s. On their own k-mesh, these sums have 0.40 states per eV and atom at the Fermi level.", "The resistivity times λ is 27.7 × 10⁻¹⁶ Ω m² along c, 31.9 along b and 41.5 along a, with a harmonic mean of 32.8.", "These figures aren't settled: between the two densest k-meshes that were used, the lowest, the middle and the highest plasma frequency differ by 0.13, 0.17 and 0.22 eV, and their root mean square by 8%.", "These figures fail our check of the slopes at some points, where the interpolated ones are about 8% too shallow.", "The remaining notes are on the crystal's structure and ground state.", "The crystal's relaxation began in space group C2/c with 20 atoms in the primitive cell, and ended within 0.03 Å of the higher symmetry of space group Ibam.", "The magnetic order is undecided, since the lowest states are too close to rank with confidence. DFT often gives a metal weak moments, outside its 4f shells, that the real one lacks, so this one's may not be real. In the real crystal, ordered 4f spins can induce such weak moments, and set their order."]}, "run_times": {"this_property": ["Our DFT code, r²SCAN single point with band energies, 31 runs (40 atoms, 128 k-points, spin-polarised): from 3.1 min (bands at 68 k-points) to 8.9 min (bands at 244 k-points) on 16 vCPUs, summing to 3.4 h.", "BoltzTraP2, band interpolation and Boltzmann transport, 4 runs (40 atoms, 24 bands): from 4 s (68 irreducible k-points) to 11 s (1,234 irreducible k-points) on 4 vCPUs (AMD EPYC), summing to 24 s.", "BoltzTraP2, band interpolation and Boltzmann transport (40 atoms, 24 bands, 3,411 irreducible k-points): 32 s on 32 vCPUs (AMD EPYC).", "Together these used 55 vCPU-hours."]}}